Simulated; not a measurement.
{"formula": "BaAs2O6", "space_group": "C2/c", "property": "point defect", "of": {"defect": "interstitial Ba"}, "method": {"name": "r²SCAN supercell at one k-point, searched from several starting structures in PBEsol, relaxed in VASP, given its energies by single points in our DFT code, corrected for its size, and set against HSE06's band edges", "program": "VASP 6.6.1 for the supercells' structures, with our DFT code for their energies, our DFT code for the band edges and the permittivity, and pydefect 0.10.1 for the correction", "known_error": "This sort of defect wasn't checked systematically, but donors' levels deeper than 0.1 eV were 0.4 eV from measured ones on average, and anion vacancies' 0.6 eV; formation energies were 0.5 eV off for Schottky and Frenkel pairs, nearly all in halides, and a like calculation of neutral oxygen vacancies was 0.8 eV off. All those tests but the oxygen vacancies' had VASP's energies for the supercells, and not our DFT code's. The cells weren't relaxed again in our DFT code, which would usually change the energies only slightly. A capture's relaxation and emission peak are more sensitive to that."}, "notes": ["Charges from +2 to 0 were calculated, in a supercell of 72 atoms whose images lie 9.8 Å apart. There, at one mean-value k-point, away from Γ, VASP relaxed seven defect structures with PBEsol, and then, with r²SCAN, the best at each charge that the defect held. A relaxation stops, often at its first step in the second functional, once it is predicted to gain under 4 meV more in the first or 8 meV in the second, and that gain is counted. One that runs out of steps may have up to 50 meV left. The size correction (after Kumagai and Oba) uses a static permittivity of 9.1 to 10.0 by axis.", "Only its likeliest places were calculated, so a lower one may have been missed. Only the nearest neighbours are listed, so longer bonds may be left out. HSE06 often makes so wide a gap too narrow, by a few tenths of an eV or, in the widest, by over 2 eV, so levels may lie further from one edge or both than is given, and one just inside the true gap may be missed. The edges' error also passes into the formation energies of charged states, and of those with a shallow or localised carrier.", "The remaining notes are on the crystal's structure and ground state.", "A real form can lie above another if it is made at high pressure or temperature. DFT can also misrank two forms, as r²SCAN puts rutile above anatase, and hcp Co above bcc.", "The gap in r²SCAN is typically 20 to 30% too narrow, by our tests."], "caution": "Some of these results are doubtful; see the notes after them.", "values": {"host_band_gap_eV": 5.0, "stable_charges": [2, 0], "further_charges_may_be_stable": true, "transition_levels": [{"charges": "+2/0", "above_valence_band_eV": 2.94, "below_conduction_band_eV": 2.06}], "formation_energy_with_fermi_level_at_valence_band_top_eV": {"+2": -0.91, "+1": 2.49, "0": 4.98}, "formation_energy_with_fermi_level_in_mid_gap_eV": 4.1, "growth_for_these_energies": {"favours_the_defect": "most", "chemical_potentials_from_elements_at_0_K_eV": {"Ba": -6.49}, "in_equilibrium_with": ["solid Ba₂As₂O₇ from the Materials Project", "solid As₂O₃ from the Materials Project"]}, "opposite_growth": {"chemical_potentials_from_elements_at_0_K_eV": {"Ba": -7.51}, "in_equilibrium_with": ["O₂ gas at 1000 K and 1 bar", "solid AsO₂ from the Materials Project"], "adds_to_formation_energy_eV": 1.02}, "capture_of_a_carrier": {"charge_before": 1, "captures": "electron", "zero_phonon_line_eV": 2.51, "relaxation_energy_eV": 1.6, "mean_phonon_energy_meV": 58, "huang_rhys_factor": 27.6, "classical_barrier_to_nonradiative_capture_eV": 0.13, "emission_peak_if_radiative_eV": 0.91, "emission_width_at_300_K_eV": 0.8}}, "structure": {"cell": {"a": 7.358, "b": 17.848, "c": 4.991, "beta": 128.47}, "sites": [["Ba", "4e", 0, 0.1442, 0.25], ["As", "4e", 0, 0.5344, 0.25], ["As", "4e", 0, 0.6878, 0.25], ["O", "8f", 0.1443, 0.2678, 0.6459], ["O", "8f", 0.1776, 0.4695, 0.6059], ["O", "8f", 0.1834, 0.3844, 0.0374]], "relaxed_in": "r²SCAN", "starting_structure": "a calculated one from the Materials Project"}, "ground_state": {"method": "r²SCAN", "program": "our DFT code", "energy_above_hull_meV_per_atom": 10, "magnetic_order": "none"}, "notes_on_the_results": {"notes": ["Aligned by the mean electrostatic potential, HSE06's valence-band top lies 0.79 eV below r²SCAN's, and its conduction-band bottom 0.42 eV above r²SCAN's, whose gap is 3.80 eV with the supercell's settings. Unless it is said below, a deep level stays put while those edges move, so its depth changes by that edge's shift.", "The formation energies and levels are from single points in our DFT code with r²SCAN, at the same k-point, on the structures that VASP relaxed: the perfect cell's and the defect's at charges of +2, +1 and 0. The elements' energies are our DFT code's too, as the chemical potentials are. The structures, the spins, the orbitals that decide which states count and the relaxation that follows a capture are VASP's. So are r²SCAN's own gap and band edges above, and the energy by which the perfect crystal traps a carrier, which therefore compares only roughly with the energies here.", "The level (+2/0) takes more than one electron at once (negative U), and there the charge +1 lies 0.45 eV higher.", "At a charge of +2, it has 6 O at 2.53 to 2.64 Å. At a charge of 0, it has 6 O at 2.50 to 2.77 Å and 1 As at 2.94 Å, and 3 O atoms have moved 0.6 to 0.8 Å away from it.", "From its element at 0 K, whatever else that would form, it costs 6.49 eV less.", "At a charge of +1 the defect can capture an electron from the conduction-band bottom, which frees 2.51 eV. The atoms then move, by 4.6 amu^½ Å in mass-weighted distance, and give 1.60 eV to phonons, so the emission peaks at 0.91 eV. Of that relaxation, 0.36 eV is the correction for the cell's size, mostly for the ions' polarisation beyond it. The motion and its forces are only those within the cell. By the forces that set off that motion, the phonons' mean energy is 58 meV, and so the Huang–Rhys factor is 28. That makes the band 0.72 eV wide at half its height in the cold, and 0.80 eV at 300 K. The two states' parabolas cross 0.13 eV up, which is the classical barrier to capture without light. Any error in HSE06's gap passes into these energies. This capture is at the level (+1/0), 2.49 eV above the valence-band top and 2.51 eV below the conduction-band bottom. That isn't among the levels above, since the state at a charge of +1 misses being stable by 0.45 eV where it comes nearest. In that state, with one unpaired electron and 63% of the atoms' spin on one As and two O, it has 6 O at 2.52 to 2.71 Å. Stiff modes rule the phonons' mean energy, so the Huang–Rhys factor is a lower bound. The electron is taken from its band's edge, though by this method it first traps itself in this crystal, by 0.84 eV, which would lower the zero-phonon line by as much. In our tests in GaN, this method's emission peaks were 0.15 to 0.9 eV too low.", "At a charge of 0 at least one starting structure didn't settle, or rearranged the whole cell, and is left out. No run was made at a negative charge, since the search stops where PBEsol shows no level of the defect's own for more electrons, so such a state isn't ruled out.", "O₂ is taken as no richer than at 1000 K and 1 bar, and all else is at 0 K. With the Fermi level less than 0.45 eV above the valence-band top its energy is below zero, so it would form until it had pushed the Fermi level back.", "The remaining notes are on the crystal's structure and ground state.", "The crystal lies 10 meV per atom above another structure of this formula, one built by analogy with a form of SrAs₂O₆, in space group P6_3/mcm."]}, "run_times": {"this_property": ["Our DFT code, r²SCAN single point, 5 runs: from 9 s (18 atoms, 36 k-points) to 56 s (73 atoms, 1 k-point, charged cell) on 4 vCPUs, summing to 2.8 min.", "Our DFT code, HSE06 single point (18 atoms, 24 k-points): 38 s on 16 vCPUs (AMD EPYC).", "Our DFT code, r²SCAN single point with band energies (18 atoms, 72 k-points, bands at 4 k-points): 16 s on 4 vCPUs (AMD EPYC).", "Our DFT code, r²SCAN DFPT Γ-point phonons, permittivity and Born charges with their ground state (18 atoms, 36 k-points, further k-points of its own for the field's response): 40 s on 16 vCPUs (AMD EPYC).", "pydefect, finite-size charge corrections, 10 runs: 2 s each on 4 vCPUs, summing to 20 s.", "Its runs, timed or not, include those on the perfect crystal, and any on an element, but not those behind its hull of competing phases."]}}